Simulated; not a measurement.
{"formula": "Hf2Cr3Ir", "space_group": "P6_3/mmc", "property": "plasma frequency and Fermi velocity", "method": {"name": "r²SCAN", "program": "The DFT code and BoltzTraP2 26.3.1", "known_error": "In our tests on 28 metals, its plasma frequencies missed the measured ones by 13% in the median and were mostly too high, most of all in the magnets Fe and FeSn, at 1.7 and 2.6 times the measured."}, "notes": ["BoltzTraP2 interpolated the bands from 1281 irreducible k-points. The sums over the Fermi surface are at 300 K, without spin–orbit coupling. The plasma frequency is Drude's, unscreened. All electrons are taken to have one mean free path λ, which isn't calculated. Correlations that make electrons heavier are left out.", "These are the figures of the magnetic order that is given, and can change much with that order.", "The remaining notes are on the crystal's structure and ground state.", "r²SCAN puts the magnetic metals Cr, Fe and Co too low in energy beside many of their compounds, so one that has been made can seem unstable, most of all where that element is among its competing phases.", "A non-collinear magnetic order, of which none was calculated, may be lower.", "r²SCAN can give a metal moments that are too large, or that the real one lacks, and can choose the wrong order."], "caution": "The crystal's structure or ground state is in some doubt; see the notes after the results.", "structure": {"cell": {"a": 5.05, "c": 8.583}, "sites": [["Hf", "4f", "1/3", "2/3", 0.0656], ["Cr", "6h", 0.8279, 0.6558, 0.25], ["Ir", "2a", 0, 0, 0]], "relaxed_in": "r²SCAN", "starting_structure": "a calculated one, made by putting other elements into a structure from the Materials Project or the Crystallography Open Database and relaxing it with the learned potential PET-OMat"}, "values": {"plasma_frequency_eV": 2.3, "rms_fermi_velocity_1e5_m_per_s": 2.14, "resistivity_times_mean_free_path_1e-16_ohm_m2": 22.2, "lowest_plasma_frequency_eV": 2.26, "highest_plasma_frequency_eV": 2.38, "resistivity_times_mean_free_path_along_best_axis_1e-16_ohm_m2": 20.9, "resistivity_times_mean_free_path_along_worst_axis_1e-16_ohm_m2": 22.8, "spin_polarisation_of_current_percent": -18}, "ground_state": {"method": "r²SCAN", "program": "dft", "energy_above_hull_meV_per_atom": 106, "magnetic_order": "ferrimagnetic"}, "notes_on_the_results": {"notes": ["The plasma frequency is 2.26 eV in the ab plane and 2.38 along c, with a root mean square of 2.30.", "The resistivity times λ is 22.8 × 10⁻¹⁶ Ω m² in the ab plane and 20.9 along c, with a harmonic mean of 22.2.", "The mean plasma frequency is 1.47 eV for the majority spin and 1.77 eV for the minority spin, which add in squares. In these sums the two spins have 0.37 and 0.33 states per eV and atom, with root-mean-square velocities of 1.89 and 2.39 × 10⁵ m/s. With one relaxation time, the current's spin polarisation is 18%, in favour of the minority spin.", "The remaining notes are on the crystal's structure and ground state.", "In its magnetic order, a distortion strains the crystal by up to 2.6% and shifts atoms by up to 0.03 Å, which is averaged out in the structure that is given."]}, "run_times": {"this_property": ["r²SCAN single point with band energies, 9 runs (12 atoms, 600 k-points, spin-polarised): from 45 s (bands at 78 k-points) to 79 s (bands at 320 k-points) on 16 vCPUs (AMD EPYC), summing to 9.4 min.", "BoltzTraP2, band interpolation and Boltzmann transport, 4 runs (12 atoms): from 6 s (18 bands, 78 irreducible k-points) to 15 s (19 bands, 1,281 irreducible k-points) on 4 vCPUs (Intel Xeon), summing to 36 s.", "Together these used 2.5 vCPU-hours."]}}